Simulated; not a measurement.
{"formula": "Sr2NiRhZn6", "space_group": "Fm-3m", "property": "plasma frequency and Fermi velocity", "method": {"name": "r²SCAN", "program": "The DFT code and BoltzTraP2 26.3.1", "known_error": "In our tests on 28 metals, its plasma frequencies missed the measured ones by 13% in the median and were mostly too high, most of all in the magnets Fe and FeSn, at 1.7 and 2.6 times the measured."}, "notes": ["BoltzTraP2 interpolated the bands from 1661 irreducible k-points. The sums over the Fermi surface are at 300 K, without spin–orbit coupling. The plasma frequency is Drude's, unscreened. All electrons are taken to have one mean free path λ, which isn't calculated. Correlations that make electrons heavier are left out."], "structure": {"cell": {"a": 9.405}, "sites": [["Sr", "8c", 0.25, 0.25, 0.25], ["Ni", "4a", 0, 0, 0], ["Rh", "4b", 0.5, 0.5, 0.5], ["Zn", "24e", 0.2437, 0, 0]], "relaxed_in": "r²SCAN", "starting_structure": "a calculated one from the Alexandria database"}, "values": {"plasma_frequency_eV": 3.71, "rms_fermi_velocity_1e5_m_per_s": 6.13, "resistivity_times_mean_free_path_1e-16_ohm_m2": 24.5}, "ground_state": {"method": "r²SCAN", "program": "dft", "energy_above_hull_meV_per_atom": 46, "magnetic_order": "none"}, "notes_on_the_results": {"notes": ["On their own k-mesh, these sums have 0.29 states per eV and atom at the Fermi level."]}, "run_times": {"this_property": ["r²SCAN single point with band energies, 2 runs (10 atoms, 6×6×6 k-mesh): 11 s (bands at 20 k-points) and 14 s (bands at 45 k-points) on 4 vCPUs (AMD EPYC).", "r²SCAN single point with band energies, 9 runs (10 atoms, 6×6×6 k-mesh): from 11 s (bands at 104 k-points) to 41 s (bands at 1,661 k-points) on 16 vCPUs (AMD EPYC), summing to 3.1 min.", "BoltzTraP2, band interpolation and Boltzmann transport, 6 runs (10 atoms, 4 bands): from 6 s (20 irreducible k-points) to 51 s (1,661 irreducible k-points) on 4 vCPUs (AMD EPYC), summing to 91 s.", "Together these used 57 vCPU-minutes."]}}